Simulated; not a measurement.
{"formula": "C20H34N2NiO10", "space_group": "P-1", "property": "orbital make-up of the electronic states", "method": {"name": "r²SCAN+rVV10, with Löwdin's projections of the states", "program": "our DFT code", "known_error": "In our tests on 61 crystals, our DFT code and VASP agreed within 0.05 eV on a centre and 1 point on a share nine times in ten, but another choice of orbitals often changes a share by 10 to 60% of itself, and typically moves a centre by 0.1 eV, or by 0.3 for an early metal's d and 0.7 for a metal's p."}, "notes": ["Our DFT code projects the states on free atoms' orbitals, made orthogonal by Löwdin's method, and our own script averages over energy, so counts and shares are approximate.", "A shell's centre is the mean energy of the middle 80% of its filled states, over all its element's atoms, and its marks are the means around their 10% and 90% points. Its count includes its share of the bonds, so a formally empty shell has one too.", "Energies are from the valence-band top, and states are counted down to −12 eV. A shell may have gaps between its marks, so its centre is a mean and needn't be a level. Weight in a distant band can pull a mark far out, and the centre too.", "The shares of the highest filled and the lowest empty state are means over any states that are degenerate with them. Those within 0.3 eV can differ, since a flatter band nearby can outweigh that state.", "The rest of the states lies in shells that aren't named, such as most elements' outer s, or in no orbital, as between the atoms. Most metals' empty p shells aren't projected on, so their neighbours' counts and shares take in part of that weight.", "The remaining notes are on the crystal's structure and ground state.", "Without a U, the gap in r²SCAN+rVV10 of a compound with moments on an open d shell can be several times too narrow.", "r²SCAN+rVV10 can choose the wrong magnetic order, or give one to a crystal that really has none."], "caution": "Some of these results are doubtful; see the notes after them.", "structure": {"cell": {"a": 7.779, "b": 8.413, "c": 9.12, "alpha": 89.79, "beta": 73.07, "gamma": 66.79}, "sites": [["N", "2i", 0.1279, 0.8441, 0.1511], ["H", "2i", 0, 0.757, 0.3581], ["H", "2i", 0.0515, 0.6049, 0.9801], ["H", "2i", 0.0905, 0.3186, 0.2545], ["H", "2i", 0.1085, 0.0169, 0.656], ["H", "2i", 0.1594, 0.3054, 0.815], ["H", "2i", 0.153, 0.0638, 0.2291], ["H", "2i", 0.1567, 0.8837, 0.4461], ["H", "2i", 0.261, 0.5118, 0.5974], ["H", "2i", 0.2613, 0.7551, 0.7609], ["H", "2i", 0.2638, 0.5671, 0.1455], ["H", "2i", 0.3016, 0.5105, 0.8614], ["H", "2i", 0.3371, 0.1277, 0.6786], ["H", "2i", 0.3586, 0.9598, 0.8582], ["H", "2i", 0.3519, 0.9507, 0.3862], ["H", "2i", 0.376, 0.9008, 0.1124], ["H", "2i", 0.4018, 0.6624, 0.0158], ["H", "2i", 0.4525, 0.6624, 0.4231], ["Ni", "1a", 0, 0, 0], ["C", "2i", 0.0443, 0.1469, 0.7201], ["C", "2i", 0.0498, 0.3976, 0.3627], ["C", "2i", 0.1471, 0.5058, 0.5549], ["C", "2i", 0.1853, 0.6272, 0.9367], ["C", "2i", 0.1987, 0.4015, 0.4171], ["C", "2i", 0.2001, 0.1695, 0.7753], ["C", "2i", 0.2414, 0.9237, 0.2066], ["C", "2i", 0.2545, 0.6665, 0.0666], ["C", "2i", 0.291, 0.8645, 0.3514], ["C", "2i", 0.4102, 0.2911, 0.3276], ["O", "2i", 0.1393, 0.7713, 0.849], ["O", "2i", 0.2315, 0.0689, 0.8992], ["O", "2i", 0.4262, 0.6877, 0.3253], ["O", "2i", 0.4431, 0.2012, 0.2045], ["O", "2i", 0.4562, 0.7072, 0.6197]], "relaxed_in": "r²SCAN+rVV10", "starting_structure": "a measured one from the Crystallography Open Database"}, "values": {"filled_shells": {"N 2p": {"electrons_per_atom": 3.5, "centre_eV": -5.38, "lower_mark_eV": -10.4, "upper_mark_eV": -1.3}, "H 1s": {"electrons_per_atom": 0.6, "centre_eV": -6.13, "lower_mark_eV": -10.5, "upper_mark_eV": -2.8}, "Ni 3d": {"electrons_per_atom": 8.3, "centre_eV": -1.59, "lower_mark_eV": -4.3, "upper_mark_eV": -0.5}, "C 2p": {"electrons_per_atom": 2.7, "centre_eV": -5.78, "lower_mark_eV": -9.3, "upper_mark_eV": -2.4}, "O 2p": {"electrons_per_atom": 4.7, "centre_eV": -4.36, "lower_mark_eV": -8.6, "upper_mark_eV": -1.5}}, "shares_within_0.3_eV_of_the_valence_band_top_percent": {"Ni 3d": 36, "N 2p": 34, "O 2p": 11, "H 1s": 6, "C 2p": 6, "the rest": 7}, "shares_within_0.3_eV_of_the_conduction_band_bottom_percent": {"C 2p": 74, "O 2p": 20, "H 1s": 1, "the rest": 4}, "shares_of_the_highest_filled_state_percent": {"Ni 3d": 35, "N 2p": 34, "O 2p": 11, "C 2p": 6, "H 1s": 6, "the rest": 7}, "shares_of_the_lowest_empty_state_percent": {"C 2p": 73, "O 2p": 20, "Ni 3d": 2, "H 1s": 1, "the rest": 4}, "other_spins_edge_below_the_valence_band_top_eV": 0.54, "other_spins_edge_above_the_conduction_band_bottom_eV": 0.0, "top_and_bottom_have_opposite_spins": true}, "ground_state": {"method": "r²SCAN+rVV10", "program": "our DFT code", "energy_above_hull_meV_per_atom": 156, "magnetic_order": "ferromagnetic", "kind_of_order_is_decided_in_this_method": false}, "notes_on_the_results": {"notes": ["What a shell has below the lowest energy that is counted, as in the 2s bands of N, O and F, is left out, so its count can be short. That limit may run through a band here, so the marks and centres of N 2p and H 1s may depend on it.", "The remaining notes are on the crystal's structure and ground state.", "The magnetic order is undecided, since the lowest states are too close to rank with confidence. The spins lie 7.8 Å or more apart and hardly couple, so they would be paramagnetic at all but the lowest temperatures."]}, "run_times": {"this_property": ["Our DFT code, r²SCAN+rVV10 single point with density of states (67 atoms, 48 k-points, 448-point k-mesh for the density of states, spin-polarised): 6.0 min on 16 vCPUs (Intel Xeon)."]}}